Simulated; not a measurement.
{"formula": "LiEuH3", "space_group": "Pm-3m", "property": "orbital make-up of the electronic states", "method": {"name": "r²SCAN, with Löwdin's projections of the states", "program": "our DFT code", "known_error": "In our tests on 61 crystals, our DFT code and VASP agreed within 0.05 eV on a centre and 1 point on a share nine times in ten, but another choice of orbitals often changes a share by 10 to 60% of itself, and typically moves a centre by 0.1 eV, or by 0.3 for an early metal's d and 0.7 for a metal's p."}, "notes": ["Our DFT code projects the states on free atoms' orbitals, made orthogonal by Löwdin's method, and our own script averages over energy, so counts and shares are approximate.", "A shell's centre is the mean energy of the middle 80% of its filled states, over all its element's atoms, and its marks are the means around their 10% and 90% points. Its count includes its share of the bonds, so a formally empty shell has one too.", "Energies are from the Fermi level, and states are counted down to −12 eV, or −17 for Eu 5d. A shell may have gaps between its marks, so its centre is a mean and needn't be a level. Weight in a distant band can pull a mark far out, and the centre too.", "Densities of states are of both spins, and are converged to about 5%, except beside narrow peaks and in dips. Those at the Fermi level are averaged over about 0.1 eV, so beside a steep edge they take in its tail.", "The rest of the states lies in shells that aren't named, such as most elements' outer s, or in no orbital, as between the atoms. Most metals' empty p shells aren't projected on, so their neighbours' counts and shares take in part of that weight.", "The d shell of Eu is wide enough to take in part of the neighbours' states, so its weight in the filled states and at the Fermi level can be too high.", "These states are calculated without spin–orbit coupling, which would split Eu 4f.", "The remaining notes are on the crystal's structure and ground state.", "r²SCAN can make the volume of a compound of divalent Eu 5% too small.", "r²SCAN can choose the wrong magnetic order in a metal."], "caution": "The crystal's structure or ground state is in some doubt; see the notes after the results.", "structure": {"cell": {"a": 3.72}, "sites": [["Li", "1a", 0, 0, 0], ["Eu", "1b", 0.5, 0.5, 0.5], ["H", "3d", 0.5, 0, 0]], "relaxed_in": "r²SCAN", "starting_structure": "a measured one, of the deuterated compound, from the Crystallography Open Database"}, "values": {"filled_shells": {"Eu 5d": {"electrons_per_atom": 1.5, "centre_eV": -4.57, "lower_mark_eV": -5.8, "upper_mark_eV": -2.4}, "Eu 4f": {"electrons_per_atom": 6.9, "centre_eV": -0.38, "lower_mark_eV": -0.5, "upper_mark_eV": -0.3}, "H 1s": {"electrons_per_atom": 1.3, "centre_eV": -4.68, "lower_mark_eV": -6.3, "upper_mark_eV": -3.3}}, "states_at_the_fermi_level_per_eV_per_atom": 0.044, "mean_states_per_eV_per_atom_in_ranges_from_the_fermi_level": {"−1.5 to 0 eV": 0.93, "−0.3 to 0 eV": 0.68, "0 to 0.3 eV": 0.026, "0 to 1.5 eV": 0.098}, "shares_at_the_fermi_level_percent": {"Eu 4f": 63, "Eu 5d": 25, "H 1s": 8, "the rest": 4}, "states_at_the_fermi_level_per_eV_per_atom_of_its_element": {"Eu 5d": 0.056, "Eu 4f": 0.14, "H 1s": 0.006}}, "ground_state": {"method": "r²SCAN", "program": "our DFT code", "energy_above_hull_meV_per_atom": 0, "magnetic_order": "ferromagnetic"}, "notes_on_the_results": {"notes": ["Within 1.5 eV of the Fermi level the density of states, per eV and atom and averaged over about 0.1 eV, is highest (5.45) at −0.40 eV. It stays above half of that from −0.53 to −0.28 eV. Unaveraged, it is under 0.002, as in a gap or a very light band, from about −2.18 to −0.58 eV.", "The remaining notes are on the crystal's structure and ground state.", "Its volume ends 5% smaller than in the measured structure from which it began, which is beyond the usual error.", "r²SCAN puts europium's filled 4f states too high, which often closes a gap, and then makes its magnetic order unreliable. In that functional the crystal's electrons nearly fill whole bands, so the real one may well be a semiconductor."]}, "run_times": {"this_property": ["Our DFT code, r²SCAN single point with density of states (5 atoms, 10×10×10 k-mesh, 18×18×18 k-mesh for the density of states, spin-polarised): 17 s on 4 vCPUs (AMD EPYC)."]}}